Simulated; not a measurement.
{"series": "Core levels after a step on several surfaces: first MoO₂Cl₂ dissociates at its bond to Cl; and in this step the fragment gives Cl to the face", "what_changes": "the surface", "about": "These values are gathered from the members' own records, and the series may have further members that aren't given here. A pair of members is compared in the methods that have both. The methods disagree on it if two put it in opposite orders, each by more than any stated margin, and it's otherwise too close to tell if one is within that margin. Signs are counted likewise. A percentage is null where the mean size is within the margin. Agreement between methods doesn't show that they're right.", "quantities": [{"quantity": "Mo 3d5/2 binding energy from the Fermi level, in eV", "methods_and_checks": ["Plane-wave PAW DFT in VASP 6.6.1, as the difference of total energies with and without a core hole, corrected on a surface for the hole's periodic images. Each functional takes the same structure, which r²SCAN+rVV10 in our DFT code relaxed, mostly from a learned potential's proposal. Each element's binding energies are tied to one measured line, so the functionals' agreement on their size shows little, and it's their changes between members that test them. The runs have a frozen core, and on our test molecules r²SCAN's 2p shifts of Al, Si, P and S were on average 6 to 7% larger than all-electron PySCF's, by up to 0.6 eV, and some metals' were off by as large a share or more. A small shift whose initial- and final-state parts nearly cancel can be off by a larger one. A member with unlike atoms of an element gives the sort that its note names. Unless the quantity names an element, that atom can be of another element from one member to the next, as the one that binds comes first. Outside metals each face has its own zero, its vacuum level, so a change of binding energy between faces includes that of their potentials, and spectra wouldn't show it as it stands. Members can differ in their site and coverage, and their own records have the known errors."], "members": [{"member": "bare Co(0001)", "note": "3d5/2 of Mo in MoO2, bonded to 2 O, and to 3 Co of the surface; its sort is unchecked against measurements", "r²SCAN": 228.46, "RPBE": 228.43, "PBEsol": 228.45}, {"member": "bare Cu(111)", "note": "3d5/2 of Mo in MoO2, bonded to 2 O, and to 3 Cu of the surface; its own record has a doubt; its sort is unchecked against measurements", "r²SCAN": 228.65, "RPBE": 228.51, "PBEsol": 228.49}, {"member": "bare Ir(111)", "note": "3d5/2 of Mo in MoO2, bonded to 2 O, and to 2 Ir of the surface; its sort is unchecked against measurements", "r²SCAN": 229.0, "RPBE": 228.85, "PBEsol": 228.81}, {"member": "bare Mo(110)", "note": "3d5/2 of Mo in MoO2, bonded to 2 O, and to 4 Mo of the surface; its own record has a doubt; its sort is unchecked against measurements", "r²SCAN": 227.95, "RPBE": 227.89, "PBEsol": 227.9}, {"member": "bare Pt(111)", "note": "3d5/2 of Mo in MoO2, bonded to 2 O, and to 4 Pt of the surface; its own record has a doubt; its sort is unchecked against measurements", "r²SCAN": 229.36, "RPBE": 229.18, "PBEsol": 229.12}, {"member": "bare Rh(111)", "note": "3d5/2 of Mo in MoO2, bonded to 2 O, and to 3 Rh of the surface; its own record has a doubt; its sort is unchecked against measurements", "r²SCAN": 228.92, "RPBE": 228.78, "PBEsol": 228.74}, {"member": "bare Ru(0001)", "note": "3d5/2 of Mo in MoO2, bonded to 2 O, and to 2 Ru of the surface; its sort is unchecked against measurements", "r²SCAN": 228.71, "RPBE": 228.6, "PBEsol": 228.57}, {"member": "bare TiN(100)", "note": "3d5/2 of Mo in MoO2, bonded to 2 O, and to N of the surface; its own record has a doubt; its sort is unchecked against measurements", "r²SCAN": 228.66, "RPBE": 228.53, "PBEsol": 228.52}, {"member": "bare W(110)", "note": "3d5/2 of Mo in MoO2, bonded to 2 O, and to 3 W of the surface; its sort is unchecked against measurements", "r²SCAN": 227.3, "RPBE": 227.31, "PBEsol": 227.34}], "agreement": {"margin": 0.1, "all methods": {"on_each_member's_sign": {"agree": 9, "disagree": 0}, "on_each_pair's_order": {"agree": 30, "disagree": 0, "too_close_to_tell": 6}}, "RPBE against r²SCAN": {"on_each_member's_sign": {"agree": 9, "disagree": 0}, "on_each_pair's_order": {"agree": 30, "disagree": 0, "too_close_to_tell": 6}, "mean_difference": -0.103, "mean_absolute_difference_as_percent_of_the_mean_size": 0.0, "mean_absolute_difference_in_changes_between_members_as_percent_of_their_mean_size": 10.6}, "PBEsol against r²SCAN": {"on_each_member's_sign": {"agree": 9, "disagree": 0}, "on_each_pair's_order": {"agree": 30, "disagree": 0, "too_close_to_tell": 6}, "mean_difference": -0.119, "mean_absolute_difference_as_percent_of_the_mean_size": 0.1, "mean_absolute_difference_in_changes_between_members_as_percent_of_their_mean_size": 15.7}}}, {"quantity": "Cl 2p3/2 binding energy from the Fermi level, in eV", "methods_and_checks": ["Plane-wave PAW DFT in VASP 6.6.1, as the difference of total energies with and without a core hole, corrected on a surface for the hole's periodic images. Each functional takes the same structure, which r²SCAN+rVV10 in our DFT code relaxed, mostly from a learned potential's proposal. Each element's binding energies are tied to one measured line, so the functionals' agreement on their size shows little, and it's their changes between members that test them. The runs have a frozen core, and on our test molecules r²SCAN's 2p shifts of Al, Si, P and S were on average 6 to 7% larger than all-electron PySCF's, by up to 0.6 eV, and some metals' were off by as large a share or more. A small shift whose initial- and final-state parts nearly cancel can be off by a larger one. A member with unlike atoms of an element gives the sort that its note names. Unless the quantity names an element, that atom can be of another element from one member to the next, as the one that binds comes first. Outside metals each face has its own zero, its vacuum level, so a change of binding energy between faces includes that of their potentials, and spectra wouldn't show it as it stands. Members can differ in their site and coverage, and their own records have the known errors."], "members": [{"member": "bare Co(0001)", "note": "2p3/2 of Cl, bonded to 3 Co of the surface; its sort is unchecked against measurements", "r²SCAN": 198.6, "RPBE": 198.68, "PBEsol": 198.69}, {"member": "bare Cu(111)", "note": "2p3/2 of Cl, bonded to 3 Cu of the surface; its sort is unchecked against measurements", "r²SCAN": 198.21, "RPBE": 198.29, "PBEsol": 198.3}, {"member": "bare Ir(111)", "note": "2p3/2 of Cl, bonded to 3 Ir of the surface; its sort is unchecked against measurements", "r²SCAN": 198.7, "RPBE": 198.8, "PBEsol": 198.85}, {"member": "bare Mo(110)", "note": "2p3/2 of Cl, bonded to 3 Mo of the surface; its own record has a doubt; its sort is unchecked against measurements", "r²SCAN": 199.41, "RPBE": 199.45, "PBEsol": 199.48}, {"member": "bare Pt(111)", "note": "2p3/2 of Cl, bonded to 3 Pt of the surface; its own record has a doubt; its sort is unchecked against measurements", "r²SCAN": 198.32, "RPBE": 198.43, "PBEsol": 198.48}, {"member": "bare Rh(111)", "note": "2p3/2 of Cl, bonded to 3 Rh of the surface; its own record has a doubt; its sort is unchecked against measurements", "r²SCAN": 198.53, "RPBE": 198.62, "PBEsol": 198.68}, {"member": "bare Ru(0001)", "note": "2p3/2 of Cl, bonded to 3 Ru of the surface; its sort is unchecked against measurements", "r²SCAN": 198.77, "RPBE": 198.85, "PBEsol": 198.91}, {"member": "bare TiN(100)", "note": "2p3/2 of Cl, bonded to Ti of the surface; its own record has a doubt; its sort is unchecked against measurements", "r²SCAN": 197.94, "RPBE": 197.94, "PBEsol": 197.91}, {"member": "bare W(110)", "note": "2p3/2 of Cl, bonded to 3 W of the surface; its sort is unchecked against measurements", "r²SCAN": 199.63, "RPBE": 199.66, "PBEsol": 199.69}], "agreement": {"margin": 0.1, "all methods": {"on_each_member's_sign": {"agree": 9, "disagree": 0}, "on_each_pair's_order": {"agree": 33, "disagree": 0, "too_close_to_tell": 3}}, "RPBE against r²SCAN": {"on_each_member's_sign": {"agree": 9, "disagree": 0}, "on_each_pair's_order": {"agree": 33, "disagree": 0, "too_close_to_tell": 3}, "mean_difference": 0.0678, "mean_absolute_difference_as_percent_of_the_mean_size": 0.0, "mean_absolute_difference_in_changes_between_members_as_percent_of_their_mean_size": 6.6}, "PBEsol against r²SCAN": {"on_each_member's_sign": {"agree": 9, "disagree": 0}, "on_each_pair's_order": {"agree": 33, "disagree": 0, "too_close_to_tell": 3}, "mean_difference": 0.0978, "mean_absolute_difference_as_percent_of_the_mean_size": 0.1, "mean_absolute_difference_in_changes_between_members_as_percent_of_their_mean_size": 10.8}}}, {"quantity": "O 1s binding energy from the Fermi level, in eV", "methods_and_checks": ["Plane-wave PAW DFT in VASP 6.6.1, as the difference of total energies with and without a core hole, corrected on a surface for the hole's periodic images. Each functional takes the same structure, which r²SCAN+rVV10 in our DFT code relaxed, mostly from a learned potential's proposal. Each element's binding energies are tied to one measured line, so the functionals' agreement on their size shows little, and it's their changes between members that test them. The runs have a frozen core, and on our test molecules r²SCAN's 2p shifts of Al, Si, P and S were on average 6 to 7% larger than all-electron PySCF's, by up to 0.6 eV, and some metals' were off by as large a share or more. A small shift whose initial- and final-state parts nearly cancel can be off by a larger one. A member with unlike atoms of an element gives the sort that its note names. Unless the quantity names an element, that atom can be of another element from one member to the next, as the one that binds comes first. Outside metals each face has its own zero, its vacuum level, so a change of binding energy between faces includes that of their potentials, and spectra wouldn't show it as it stands. Members can differ in their site and coverage, and their own records have the known errors."], "members": [{"member": "bare Co(0001)", "note": "1s of O in MoO2, bonded to Mo, and to 3 Co of the surface; its sort is unchecked against measurements", "r²SCAN": 530.31, "RPBE": 530.47, "PBEsol": 530.7}, {"member": "bare Cu(111)", "note": "1s of O in MoO2, bonded to Mo, and to Cu of the surface; its sort is unchecked against measurements", "r²SCAN": 529.4, "RPBE": 529.52, "PBEsol": 529.71}, {"member": "bare Ir(111)", "note": "1s of O in MoO2, bonded to Mo, and to Ir of the surface; its sort is unchecked against measurements", "r²SCAN": 529.48, "RPBE": 529.58, "PBEsol": 529.77}, {"member": "bare Mo(110)", "note": "1s of O in MoO2, bonded to Mo, and to 3 Mo of the surface; its own record has a doubt; its sort is unchecked against measurements", "r²SCAN": 530.85, "RPBE": 530.91, "PBEsol": 531.14}, {"member": "bare Pt(111)", "note": "1s of O in MoO2, bonded to Mo; its own record has a doubt; its sort is unchecked against measurements", "r²SCAN": 529.05, "RPBE": 529.12, "PBEsol": 529.24}, {"member": "bare Rh(111)", "note": "1s of O in MoO2, bonded to Mo, and to Rh of the surface; its own record has a doubt; its sort is unchecked against measurements", "r²SCAN": 529.39, "RPBE": 529.48, "PBEsol": 529.66}, {"member": "bare Ru(0001)", "note": "1s of O in MoO2, bonded to Mo, and to Ru of the surface; its sort is unchecked against measurements", "r²SCAN": 529.42, "RPBE": 529.51, "PBEsol": 529.69}, {"member": "bare TiN(100)", "note": "1s of O in MoO2, bonded to Mo, and to Ti of the surface; its own record has a doubt; its sort is unchecked against measurements", "r²SCAN": 529.72, "RPBE": 529.7, "PBEsol": 529.87}, {"member": "bare W(110)", "note": "1s of O in MoO2, bonded to Mo, and to 3 W of the surface; its sort is unchecked against measurements", "r²SCAN": 530.86, "RPBE": 530.96, "PBEsol": 531.18}], "agreement": {"margin": 0.1, "all methods": {"on_each_member's_sign": {"agree": 9, "disagree": 0}, "on_each_pair's_order": {"agree": 28, "disagree": 0, "too_close_to_tell": 8}}, "RPBE against r²SCAN": {"on_each_member's_sign": {"agree": 9, "disagree": 0}, "on_each_pair's_order": {"agree": 29, "disagree": 0, "too_close_to_tell": 7}, "mean_difference": 0.0856, "mean_absolute_difference_as_percent_of_the_mean_size": 0.0, "mean_absolute_difference_in_changes_between_members_as_percent_of_their_mean_size": 7.1}, "PBEsol against r²SCAN": {"on_each_member's_sign": {"agree": 9, "disagree": 0}, "on_each_pair's_order": {"agree": 28, "disagree": 0, "too_close_to_tell": 8}, "mean_difference": 0.276, "mean_absolute_difference_as_percent_of_the_mean_size": 0.1, "mean_absolute_difference_in_changes_between_members_as_percent_of_their_mean_size": 10.6}}}, {"quantity": "shift from the substrate's own line, of a surface atom that the species has changed, in eV", "methods_and_checks": ["Plane-wave PAW DFT in VASP 6.6.1, as the difference of total energies with and without a core hole, corrected on a surface for the hole's periodic images. Each functional takes the same structure, which r²SCAN+rVV10 in our DFT code relaxed, mostly from a learned potential's proposal. Each element's binding energies are tied to one measured line, so the functionals' agreement on their size shows little, and it's their changes between members that test them. The runs have a frozen core, and on our test molecules r²SCAN's 2p shifts of Al, Si, P and S were on average 6 to 7% larger than all-electron PySCF's, by up to 0.6 eV, and some metals' were off by as large a share or more. A small shift whose initial- and final-state parts nearly cancel can be off by a larger one. A member with unlike atoms of an element gives the sort that its note names. Unless the quantity names an element, that atom can be of another element from one member to the next, as the one that binds comes first. Outside metals each face has its own zero, its vacuum level, so a change of binding energy between faces includes that of their potentials, and spectra wouldn't show it as it stands. Members can differ in their site and coverage, and their own records have the known errors."], "members": [{"member": "bare Co(0001)", "note": "2p3/2 of surface Co bonded to 9 Co, and to O and Mo of the species; its own record has a doubt; its sort is unchecked against measurements", "r²SCAN": -0.01, "RPBE": -0.08, "PBEsol": -0.09}, {"member": "bare Cu(111)", "note": "2p3/2 of surface Cu bonded to 9 Cu, and to O of the species; its sort is unchecked against measurements", "r²SCAN": -0.33, "RPBE": -0.33, "PBEsol": -0.32}, {"member": "bare Ge(100), with buckled dimers (p(2×2))", "note": "3d5/2 of surface Ge bonded to 3 Ge, and to O of the species; its sort is unchecked against measurements", "r²SCAN": 0.39, "HSE06": 0.4, "PBEsol": 0.35}, {"member": "bare Ir(111)", "note": "4f7/2 of surface Ir bonded to 9 Ir, and to O of the species; its sort is unchecked against measurements", "r²SCAN": -0.09, "RPBE": -0.09, "PBEsol": -0.09}, {"member": "bare Mo(110)", "note": "3d5/2 of surface Mo bonded to 10 Mo, and to O and Mo of the species; its own record has a doubt; its sort is unchecked against measurements", "r²SCAN": -0.05, "RPBE": -0.06, "PBEsol": -0.07}, {"member": "bare Pt(111)", "note": "4f7/2 of surface Pt bonded to 9 Pt, and to Cl of the species; its own record has a doubt; its sort is unchecked against measurements", "r²SCAN": -0.04, "RPBE": -0.08, "PBEsol": -0.08}, {"member": "bare Rh(111)", "note": "3d5/2 of surface Rh bonded to 9 Rh, and to O of the species; its own record has a doubt; its sort is unchecked against measurements", "r²SCAN": -0.07, "RPBE": -0.09, "PBEsol": -0.09}, {"member": "bare Ru(0001)", "note": "3d5/2 of surface Ru bonded to 9 Ru, and to O of the species; its sort is unchecked against measurements", "r²SCAN": 0.01, "RPBE": 0.01, "PBEsol": 0.02}, {"member": "bare TiN(100)", "note": "2p3/2 of surface Ti bonded to 5 N, and to O of the species; its own record has a doubt; its sort is unchecked against measurements", "r²SCAN": 0.47, "RPBE": 0.4, "PBEsol": 0.38}, {"member": "bare W(110)", "note": "4f7/2 of surface W bonded to 10 W, and to O of the species; its sort is unchecked against measurements", "r²SCAN": 0.03, "RPBE": 0.02, "PBEsol": 0.03}, {"member": "bare anatase TiO₂(101)", "note": "2p3/2 of surface Ti bonded to 5 O, and to O of the species; its sort is unchecked against measurements", "r²SCAN": -0.07, "HSE06": -0.1, "PBEsol": -0.05}, {"member": "bare wurtzite ZnO(10-10)", "note": "2p3/2 of surface Zn bonded to 3 O, and to O of the species; its own record has a doubt; its sort is unchecked against measurements", "r²SCAN": -0.07, "HSE06": -0.1, "PBEsol": -0.04}], "agreement": {"margin": 0.1, "all methods": {"on_each_member's_sign": {"agree": 3, "disagree": 0, "too_close_to_tell": 9}, "on_each_pair's_order": {"agree": 30, "disagree": 0, "too_close_to_tell": 36}}, "PBEsol against r²SCAN": {"on_each_member's_sign": {"agree": 3, "disagree": 0, "too_close_to_tell": 9}, "on_each_pair's_order": {"agree": 30, "disagree": 0, "too_close_to_tell": 36}, "mean_difference": -0.0183, "mean_absolute_difference_as_percent_of_the_mean_size": 22.1, "mean_absolute_difference_in_changes_between_members_as_percent_of_their_mean_size": 20.1}, "RPBE against r²SCAN": {"on_each_member's_sign": {"agree": 2, "disagree": 0, "too_close_to_tell": 7}, "on_each_pair's_order": {"agree": 16, "disagree": 0, "too_close_to_tell": 20}, "mean_difference": -0.0244, "mean_absolute_difference_as_percent_of_the_mean_size": 20.0, "mean_absolute_difference_in_changes_between_members_as_percent_of_their_mean_size": 15.4}, "HSE06 against r²SCAN": {"on_each_member's_sign": {"agree": 1, "disagree": 0, "too_close_to_tell": 2}, "on_each_pair's_order": {"agree": 2, "disagree": 0, "too_close_to_tell": 1}, "mean_difference": -0.0167, "mean_absolute_difference_as_percent_of_the_mean_size": 13.2, "mean_absolute_difference_in_changes_between_members_as_percent_of_their_mean_size": 8.7}}}, {"quantity": "Mo 3d5/2 binding energy from the clean face's vacuum level, in eV", "methods_and_checks": ["Plane-wave PAW DFT in VASP 6.6.1, as the difference of total energies with and without a core hole, corrected on a surface for the hole's periodic images. Each functional takes the same structure, which r²SCAN+rVV10 in our DFT code relaxed, mostly from a learned potential's proposal. Each element's binding energies are tied to one measured line, so the functionals' agreement on their size shows little, and it's their changes between members that test them. The runs have a frozen core, and on our test molecules r²SCAN's 2p shifts of Al, Si, P and S were on average 6 to 7% larger than all-electron PySCF's, by up to 0.6 eV, and some metals' were off by as large a share or more. A small shift whose initial- and final-state parts nearly cancel can be off by a larger one. A member with unlike atoms of an element gives the sort that its note names. Unless the quantity names an element, that atom can be of another element from one member to the next, as the one that binds comes first. Outside metals each face has its own zero, its vacuum level, so a change of binding energy between faces includes that of their potentials, and spectra wouldn't show it as it stands. Members can differ in their site and coverage, and their own records have the known errors."], "members": [{"member": "bare Ge(100), with buckled dimers (p(2×2))", "note": "3d5/2 of Mo in MoO2, bonded to 2 O, and to 2 Ge of the surface; its own record has a doubt; its sort is unchecked against measurements. Its energy was slow to settle, probably as electrons drifted into a level that the hole pulls down, so every functional's value may include some or all of that transfer.", "r²SCAN": 233.67, "HSE06": 233.91, "PBEsol": 233.4}, {"member": "bare anatase TiO₂(101)", "note": "3d5/2 of Mo in MoO2, bonded to 2 O, and to 2 O of the surface; its own record has a doubt; its sort is unchecked against measurements", "r²SCAN": 237.53, "HSE06": 238.34, "PBEsol": 237.02}, {"member": "bare wurtzite ZnO(10-10)", "note": "3d5/2 of Mo in MoO2, bonded to 2 O, and to 3 O of the surface; its own record has a doubt; its sort is unchecked against measurements. Its energy was slow to settle, probably as electrons drifted into a level that the hole pulls down, so every functional's value may include some or all of that transfer.", "r²SCAN": 236.88, "HSE06": 237.73, "PBEsol": 236.41}], "agreement": {"margin": 0.1, "all methods": {"on_each_member's_sign": {"agree": 3, "disagree": 0}, "on_each_pair's_order": {"agree": 3, "disagree": 0}}, "HSE06 against r²SCAN": {"on_each_member's_sign": {"agree": 3, "disagree": 0}, "on_each_pair's_order": {"agree": 3, "disagree": 0}, "mean_difference": 0.633, "mean_absolute_difference_as_percent_of_the_mean_size": 0.3, "mean_absolute_difference_in_changes_between_members_as_percent_of_their_mean_size": 15.8}, "PBEsol against r²SCAN": {"on_each_member's_sign": {"agree": 3, "disagree": 0}, "on_each_pair's_order": {"agree": 3, "disagree": 0}, "mean_difference": -0.417, "mean_absolute_difference_as_percent_of_the_mean_size": 0.2, "mean_absolute_difference_in_changes_between_members_as_percent_of_their_mean_size": 6.2}}}, {"quantity": "Cl 2p3/2 binding energy from the clean face's vacuum level, in eV", "methods_and_checks": ["Plane-wave PAW DFT in VASP 6.6.1, as the difference of total energies with and without a core hole, corrected on a surface for the hole's periodic images. Each functional takes the same structure, which r²SCAN+rVV10 in our DFT code relaxed, mostly from a learned potential's proposal. Each element's binding energies are tied to one measured line, so the functionals' agreement on their size shows little, and it's their changes between members that test them. The runs have a frozen core, and on our test molecules r²SCAN's 2p shifts of Al, Si, P and S were on average 6 to 7% larger than all-electron PySCF's, by up to 0.6 eV, and some metals' were off by as large a share or more. A small shift whose initial- and final-state parts nearly cancel can be off by a larger one. A member with unlike atoms of an element gives the sort that its note names. Unless the quantity names an element, that atom can be of another element from one member to the next, as the one that binds comes first. Outside metals each face has its own zero, its vacuum level, so a change of binding energy between faces includes that of their potentials, and spectra wouldn't show it as it stands. Members can differ in their site and coverage, and their own records have the known errors."], "members": [{"member": "bare Ge(100), with buckled dimers (p(2×2))", "note": "2p3/2 of Cl, bonded to Ge of the surface; its sort is unchecked against measurements", "r²SCAN": 203.08, "HSE06": 203.03, "PBEsol": 203.05}, {"member": "bare anatase TiO₂(101)", "note": "2p3/2 of Cl, bonded to 2 Ti of the surface; its sort is unchecked against measurements", "r²SCAN": 203.91, "HSE06": 204.01, "PBEsol": 203.91}, {"member": "bare wurtzite ZnO(10-10)", "note": "2p3/2 of Cl, bonded to 3 Zn of the surface; its own record has a doubt; its sort is unchecked against measurements", "r²SCAN": 204.47, "HSE06": 204.47, "PBEsol": 204.44}], "agreement": {"margin": 0.1, "all methods": {"on_each_member's_sign": {"agree": 3, "disagree": 0}, "on_each_pair's_order": {"agree": 3, "disagree": 0}}, "HSE06 against r²SCAN": {"on_each_member's_sign": {"agree": 3, "disagree": 0}, "on_each_pair's_order": {"agree": 3, "disagree": 0}, "mean_difference": 0.0167, "mean_absolute_difference_as_percent_of_the_mean_size": 0.0, "mean_absolute_difference_in_changes_between_members_as_percent_of_their_mean_size": 10.8}, "PBEsol against r²SCAN": {"on_each_member's_sign": {"agree": 3, "disagree": 0}, "on_each_pair's_order": {"agree": 3, "disagree": 0}, "mean_difference": -0.02, "mean_absolute_difference_as_percent_of_the_mean_size": 0.0, "mean_absolute_difference_in_changes_between_members_as_percent_of_their_mean_size": 2.2}}}, {"quantity": "O 1s binding energy from the clean face's vacuum level, in eV", "methods_and_checks": ["Plane-wave PAW DFT in VASP 6.6.1, as the difference of total energies with and without a core hole, corrected on a surface for the hole's periodic images. Each functional takes the same structure, which r²SCAN+rVV10 in our DFT code relaxed, mostly from a learned potential's proposal. Each element's binding energies are tied to one measured line, so the functionals' agreement on their size shows little, and it's their changes between members that test them. The runs have a frozen core, and on our test molecules r²SCAN's 2p shifts of Al, Si, P and S were on average 6 to 7% larger than all-electron PySCF's, by up to 0.6 eV, and some metals' were off by as large a share or more. A small shift whose initial- and final-state parts nearly cancel can be off by a larger one. A member with unlike atoms of an element gives the sort that its note names. Unless the quantity names an element, that atom can be of another element from one member to the next, as the one that binds comes first. Outside metals each face has its own zero, its vacuum level, so a change of binding energy between faces includes that of their potentials, and spectra wouldn't show it as it stands. Members can differ in their site and coverage, and their own records have the known errors."], "members": [{"member": "bare Ge(100), with buckled dimers (p(2×2))", "note": "1s of O in MoO2, bonded to Mo, and to Ge of the surface; its sort is unchecked against measurements", "r²SCAN": 534.77, "HSE06": 534.62, "PBEsol": 534.89}, {"member": "bare anatase TiO₂(101)", "note": "1s of O in MoO2, bonded to Mo, and to Ti of the surface; its sort is unchecked against measurements", "r²SCAN": 535.84, "HSE06": 535.89, "PBEsol": 535.93}, {"member": "bare wurtzite ZnO(10-10)", "note": "1s of O in MoO2, bonded to Mo, and to Zn of the surface; its own record has a doubt; its sort is unchecked against measurements", "r²SCAN": 535.19, "HSE06": 535.16, "PBEsol": 535.31}], "agreement": {"margin": 0.1, "all methods": {"on_each_member's_sign": {"agree": 3, "disagree": 0}, "on_each_pair's_order": {"agree": 3, "disagree": 0}}, "HSE06 against r²SCAN": {"on_each_member's_sign": {"agree": 3, "disagree": 0}, "on_each_pair's_order": {"agree": 3, "disagree": 0}, "mean_difference": -0.0433, "mean_absolute_difference_as_percent_of_the_mean_size": 0.0, "mean_absolute_difference_in_changes_between_members_as_percent_of_their_mean_size": 18.7}, "PBEsol against r²SCAN": {"on_each_member's_sign": {"agree": 3, "disagree": 0}, "on_each_pair's_order": {"agree": 3, "disagree": 0}, "mean_difference": 0.11, "mean_absolute_difference_as_percent_of_the_mean_size": 0.0, "mean_absolute_difference_in_changes_between_members_as_percent_of_their_mean_size": 2.8}}}]}